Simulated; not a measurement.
{"material": "monolayer α-In₂Se₃ (tetrahedral In down) on Sn(100)", "family": "contacts to monolayer semiconductors", "design": {"channel": "tetra-down-In2Se3", "contact": "Sn", "face": null}, "system": "monolayer α-In₂Se₃ (tetrahedral In down) on Sn(100)", "channel": "α-In₂Se₃ (tetrahedral In down)", "contact": "Sn", "contact_structure": "white tin", "contact_face": "(100)", "method": "One unstrained sheet on a slab of the contact, relaxed in r²SCAN+rVV10 by our DFT code, with 0.1 eV of Gaussian smearing, from a structure that the learned potential PET-MAD had chosen and relaxed. The free sheet's HSE06 band edges, with spin–orbit shifts from r²SCAN in VASP, are placed by the electrostatic potential at the sheet's innermost atoms. The values are the cells' weighted mean.", "check_against_measurements": {"summary": "Against published spectra of 18 monolayers on clean conductors (such as those of Bruix et al.), hole barriers were 0.20 eV off (root mean square, and 0.64 at worst), and the change from one channel to another 0.13 eV off, while three monolayer transistors' electron barriers (Xing et al. and Liu et al.) were 0.16 to 0.63 eV under the calculated ones. The change from one contact to another is much less sure: in those spectra it was 0.23 eV off, no better than predicting no change (0.20), and in devices, mostly of thicker flakes that were calculated as one sheet, it was 0.34 eV off against 0.42, a gain that rests on one laboratory's series, with only 5 of 14 large calculated changes measured at half their size or more. One more measured contact gave no result, as its relaxation didn't settle. A later comparison, with one spectrum each of MoSSe, WSSe, PtTe₂, phosphorene, arsenene and PbI₂ (such as that of Sakano et al.), was worse: their hole barriers were 0.38 eV off (0.73 for phosphorene), and a change of channel 0.41 eV, against 0.73 for predicting none. Beyond those, only the dichalcogenides of Mo and W, PtSe₂, InSe and GaSe were compared. The other properties, the metallic compounds and most of the other contacts weren't.", "properties": {"electron barrier": {"bar": "missed, with an error of 0.23 eV in a change of contact in spectra, against 0.20 for predicting no change, though it met the bar in devices and, over all the spectra, for a change of channel", "least_change_taken_as_resolved": "0.45 eV"}, "hole barrier": {"bar": "missed, with an error of 0.23 eV in a change of contact in spectra, against 0.20 for predicting no change, though it met the bar in devices and, over all the spectra, for a change of channel", "least_change_taken_as_resolved": "0.45 eV"}}, "failed": {"a barrier's change between two contacts, against spectra": "an error in a change of 0.23 eV, against a bar of 0.40 and 0.20 for predicting no change, though it beat that against devices"}}, "limits": "This is an ideal, clean and static contact to an undoped sheet, unlike a metal that is evaporated straight onto one. The free sheet's edges are moved rigidly, which leaves out the contact's screening of the gap and the mixing of their states. Barriers read from transistors can be far lower. Only pure Fe, Co and Ni have spin, and no charge density wave is looked for, though a contact's free top layer can relax into one. The sheet can shift one thin slab's work function by up to about 0.3 eV.", "notes": ["its edges are moved with the potential at its middle, so once carriers enter a band that lies on one side, the barriers can be off by about 0.3 eV"], "definitions": "The electron barrier is the sheet's conduction edge less the Fermi level, and the hole barrier the Fermi level less its valence edge. The spacing is between the two facing planes of atoms. The work of separation parts the two without letting either relax.", "free_sheet": {"structure": "α", "lattice_A": [4.028, 4.028], "ionisation_energy_eV": 5.498, "electron_affinity_eV": 3.96}, "values": {"electron_barrier_eV": 0.269, "hole_barrier_eV": 1.269, "work_function_of_slab_underside_eV": 4.19, "vacuum_level_change_on_adding_sheet_eV": 1.415, "rigid_work_of_separation_J_per_m2": 0.309, "spacing_between_outer_planes_A": 3.432}, "cells": [{"contact_thickness": "4 planes", "contact_strains": [0.0187, -0.0076], "area_A2": 224.8, "weight": 0.5, "values": {"electron_barrier_eV": 0.198, "hole_barrier_eV": 1.34, "work_function_of_slab_underside_eV": 4.164, "vacuum_level_change_on_adding_sheet_eV": 1.373, "rigid_work_of_separation_J_per_m2": 0.299, "spacing_between_outer_planes_A": 3.479}, "largest_force_eV_per_A": 0.018, "structure_from_learned_potential": {"cell_A": [[-12.083, 6.976, 0.0], [-14.097, -10.465, 0.0], [0.0, 0.0, 32.8]], "symbols": ["Se", "In", "Se", "In", "Se", "Se", "In", "Se", "In", "Se", "Se", "In", "Se", "In", "Se", "Se", "In", "Se", "In", "Se", "Se", "In", "Se", "In", "Se", "Se", "In", "Se", "In", "Se", "Se", "In", "Se", "In", "Se", "Se", "In", "Se", "In", "Se", "Se", "In", "Se", "In", "Se", "Se", "In", "Se", "In", "Se", "Se", "In", "Se", "In", "Se", "Se", "In", "Se", "In", "Se", "Se", "In", "Se", "In", "Se", "Se", "In", "Se", "In", "Se", "Se", "In", "Se", "In", "Se", "Se", "In", "Se", "In", "Se", "Sn", "Sn", "Sn", "Sn", "Sn", "Sn", "Sn", "Sn", "Sn", "Sn", "Sn", "Sn", "Sn", "Sn", "Sn", "Sn", "Sn", "Sn", "Sn", "Sn", "Sn", "Sn", "Sn", "Sn", "Sn", "Sn", "Sn", "Sn", "Sn", "Sn", "Sn", "Sn", "Sn", "Sn", "Sn", "Sn", "Sn", "Sn", "Sn", "Sn", "Sn", "Sn", "Sn", "Sn", "Sn", "Sn", "Sn", "Sn", "Sn", "Sn", "Sn", "Sn", "Sn", "Sn", "Sn", "Sn", "Sn", "Sn", "Sn", "Sn", "Sn", "Sn", "Sn", "Sn", "Sn", "Sn", "Sn", "Sn", "Sn", "Sn", "Sn", "Sn", "Sn", "Sn", "Sn", "Sn", "Sn", "Sn", "Sn", "Sn", "Sn", "Sn", "Sn", "Sn", "Sn", "Sn", "Sn", "Sn", "Sn", "Sn", "Sn", "Sn", "Sn", "Sn", "Sn", "Sn"], "positions_A": [[-22.898, -3.413, 19.038], [-22.889, -1.074, 20.276], [-22.855, -1.068, 22.779], [-20.833, -2.231, 24.479], [-22.847, -3.392, 25.783], [-16.851, -6.898, 19.042], [-16.849, -4.559, 20.277], [-16.811, -4.556, 22.78], [-14.79, -5.719, 24.482], [-16.805, -6.88, 25.782], [-18.869, -3.407, 19.029], [-18.873, -1.066, 20.268], [-18.827, -1.065, 22.772], [-16.803, -2.231, 24.472], [-18.818, -3.392, 25.776], [-20.884, 0.088, 19.002], [-20.898, 2.412, 20.269], [-20.843, 2.425, 22.774], [-18.82, 1.256, 24.47], [-20.832, 0.094, 25.775], [-12.824, -6.895, 19.023], [-12.832, -4.559, 20.273], [-12.785, -4.555, 22.778], [-10.762, -5.72, 24.476], [-12.776, -6.882, 25.78], [-14.84, -3.4, 19.007], [-14.857, -1.074, 20.268], [-14.799, -1.063, 22.773], [-12.776, -2.232, 24.478], [-14.792, -3.393, 25.777], [-16.861, 0.098, 19.004], [-16.87, 2.411, 20.28], [-16.813, 2.429, 22.782], [-14.794, 1.256, 24.484], [-16.81, 0.091, 25.775], [-10.821, -3.394, 19.008], [-10.832, -1.08, 20.282], [-10.774, -1.06, 22.786], [-8.752, -2.232, 24.485], [-10.766, -3.398, 25.78], [-12.835, 0.101, 19.024], [-12.839, 2.414, 20.296], [-12.787, 2.429, 22.798], [-10.768, 1.257, 24.502], [-12.785, 0.089, 25.787], [-14.846, 3.585, 19.037], [-14.85, 5.908, 20.294], [-14.803, 5.915, 22.797], [-12.781, 4.745, 24.504], [-14.798, 3.578, 25.792], [-6.793, -3.388, 19.027], [-6.796, -1.072, 20.294], [-6.747, -1.058, 22.797], [-4.727, -2.231, 24.498], [-6.742, -3.401, 25.783], [-8.808, 0.094, 19.04], [-8.813, 2.417, 20.297], [-8.763, 2.426, 22.799], [-6.74, 1.257, 24.502], [-8.756, 0.09, 25.794], [-10.823, 3.572, 19.026], [-10.825, 5.892, 20.287], [-10.777, 5.908, 22.79], [-8.753, 4.743, 24.497], [-10.767, 3.583, 25.8], [-4.778, 0.084, 19.029], [-4.779, 2.407, 20.287], [-4.734, 2.421, 22.79], [-2.711, 1.256, 24.494], [-4.725, 0.094, 25.797], [-6.79, 3.568, 19.032], [-6.783, 5.892, 20.285], [-6.746, 5.908, 22.786], [-4.724, 4.745, 24.484], [-6.735, 3.585, 25.793], [-0.744, 0.08, 19.022], [-0.735, 2.402, 20.283], [-0.702, 2.419, 22.785], [1.317, 1.256, 24.486], [-0.695, 0.097, 25.793], [0.5, -0.042, 15.593], [-2.714, 0.249, 15.582], [-5.927, 0.542, 15.601], [-6.6, -5.276, 15.598], [-9.094, 0.83, 15.614], [-9.784, -4.983, 15.605], [-12.266, 1.117, 15.598], [-12.963, -4.688, 15.584], [-15.466, 1.406, 15.583], [-16.169, -4.397, 15.582], [-19.352, -4.105, 15.612], [-22.507, -3.819, 15.628], [-12.72, -1.776, 15.611], [-15.904, -1.484, 15.61], [-19.096, -1.189, 15.588], [-19.765, -7.005, 15.604], [-22.322, -0.895, 15.581], [-8.881, 3.752, 15.59], [-13.437, -7.579, 15.614], [-12.08, 4.044, 15.611], [-16.602, -7.294, 15.631], [-15.25, 4.33, 15.626], [-6.332, -2.359, 15.612], [-9.517, -2.068, 15.599], [-15.355, -7.412, 12.844], [-18.543, -7.122, 12.844], [-7.635, 3.634, 12.844], [-8.306, -2.18, 12.844], [-10.823, 3.924, 12.844], [-11.495, -1.889, 12.844], [-14.012, 4.215, 12.844], [-14.683, -1.599, 12.844], [-5.117, -2.471, 12.844], [-17.872, -1.308, 12.844], [-21.061, -1.017, 12.844], [-12.166, -7.703, 12.844], [-13.551, 1.235, 12.843], [-16.739, 1.526, 12.843], [-7.844, -5.16, 12.843], [-20.599, -3.997, 12.843], [-11.033, -4.869, 12.843], [-23.788, -3.707, 12.843], [-14.222, -4.579, 12.843], [-0.796, 0.072, 12.843], [-17.411, -4.288, 12.843], [-3.984, 0.363, 12.843], [-7.173, 0.654, 12.843], [-10.362, 0.944, 12.843], [-16.612, -4.36, 9.885], [-19.8, -4.069, 9.885], [-22.989, -3.779, 9.885], [-9.563, 0.872, 9.885], [-26.178, -3.488, 9.885], [-12.752, 1.163, 9.885], [-3.186, 0.291, 9.885], [-15.94, 1.454, 9.885], [-6.374, 0.582, 9.885], [-19.129, 1.744, 9.885], [-10.234, -4.942, 9.885], [-13.423, -4.651, 9.885], [-14.808, 4.287, 9.884], [-5.913, -2.399, 9.884], [-9.102, -2.108, 9.884], [-21.856, -0.945, 9.884], [-12.29, -1.817, 9.884], [-12.962, -7.631, 9.884], [-15.479, -1.526, 9.884], [-16.15, -7.34, 9.884], [-18.668, -1.236, 9.884], [-19.339, -7.05, 9.884], [-8.43, 3.706, 9.884], [-11.619, 3.996, 9.884], [-17.869, -1.308, 7.001], [-21.058, -1.017, 7.001], [-12.163, -7.703, 7.001], [-10.82, 3.924, 7.001], [-15.352, -7.412, 7.001], [-14.009, 4.215, 7.001], [-18.54, -7.122, 7.001], [-5.114, -2.471, 7.001], [-7.632, 3.634, 7.001], [-8.303, -2.18, 7.001], [-11.492, -1.889, 7.001], [-14.68, -1.599, 7.001], [-3.982, 0.363, 7.0], [-7.17, 0.654, 7.0], [-10.359, 0.944, 7.0], [-11.03, -4.869, 7.0], [-13.548, 1.235, 7.0], [-14.219, -4.579, 7.0], [-16.736, 1.526, 7.0], [-17.408, -4.288, 7.0], [-7.842, -5.16, 7.0], [-20.596, -3.997, 7.0], [-23.785, -3.707, 7.0], [-0.793, 0.072, 7.0]]}, "structure_after_dft": {"cell_A": [[-12.083, 6.976, 0.0], [-14.097, -10.465, 0.0], [0.0, 0.0, 32.8]], "symbols": ["Se", "In", "Se", "In", "Se", "Se", "In", "Se", "In", "Se", "Se", "In", "Se", "In", "Se", "Se", "In", "Se", "In", "Se", "Se", "In", "Se", "In", "Se", "Se", "In", "Se", "In", "Se", "Se", "In", "Se", "In", "Se", "Se", "In", "Se", "In", "Se", "Se", "In", "Se", "In", "Se", "Se", "In", "Se", "In", "Se", "Se", "In", "Se", "In", "Se", "Se", "In", "Se", "In", "Se", "Se", "In", "Se", "In", "Se", "Se", "In", "Se", "In", "Se", "Se", "In", "Se", "In", "Se", "Se", "In", "Se", "In", "Se", "Sn", "Sn", "Sn", "Sn", "Sn", "Sn", "Sn", "Sn", "Sn", "Sn", "Sn", "Sn", "Sn", "Sn", "Sn", "Sn", "Sn", "Sn", "Sn", "Sn", "Sn", "Sn", "Sn", "Sn", "Sn", "Sn", "Sn", "Sn", "Sn", "Sn", "Sn", "Sn", "Sn", "Sn", "Sn", "Sn", "Sn", "Sn", "Sn", "Sn", "Sn", "Sn", "Sn", "Sn", "Sn", "Sn", "Sn", "Sn", "Sn", "Sn", "Sn", "Sn", "Sn", "Sn", "Sn", "Sn", "Sn", "Sn", "Sn", "Sn", "Sn", "Sn", "Sn", "Sn", "Sn", "Sn", "Sn", "Sn", "Sn", "Sn", "Sn", "Sn", "Sn", "Sn", "Sn", "Sn", "Sn", "Sn", "Sn", "Sn", "Sn", "Sn", "Sn", "Sn", "Sn", "Sn", "Sn", "Sn", "Sn", "Sn", "Sn", "Sn", "Sn", "Sn", "Sn", "Sn"], "positions_A": [[-22.878, -3.398, 19.051], [-22.871, -1.066, 20.294], [-22.866, -1.068, 22.804], [-20.852, -2.23, 24.489], [-22.869, -3.395, 25.794], [-16.836, -6.883, 19.06], [-16.828, -4.55, 20.3], [-16.825, -4.555, 22.809], [-14.809, -5.717, 24.486], [-16.822, -6.884, 25.796], [-18.849, -3.392, 19.058], [-18.855, -1.059, 20.3], [-18.842, -1.067, 22.81], [-16.822, -2.23, 24.491], [-18.838, -3.395, 25.801], [-20.864, 0.093, 19.032], [-20.877, 2.414, 20.292], [-20.857, 2.419, 22.804], [-18.838, 1.255, 24.488], [-20.853, 0.095, 25.803], [-12.805, -6.883, 19.046], [-12.811, -4.552, 20.294], [-12.8, -4.556, 22.805], [-10.78, -5.718, 24.486], [-12.796, -6.884, 25.795], [-14.822, -3.391, 19.035], [-14.835, -1.069, 20.293], [-14.817, -1.069, 22.804], [-12.794, -2.231, 24.484], [-14.807, -3.393, 25.802], [-16.845, 0.093, 19.034], [-16.842, 2.411, 20.296], [-16.828, 2.418, 22.807], [-14.811, 1.256, 24.486], [-16.824, 0.094, 25.804], [-10.801, -3.398, 19.03], [-10.806, -1.081, 20.294], [-10.786, -1.07, 22.805], [-8.769, -2.233, 24.488], [-10.783, -3.394, 25.802], [-12.817, 0.091, 19.046], [-12.809, 2.414, 20.298], [-12.798, 2.417, 22.808], [-10.783, 1.257, 24.49], [-12.798, 0.093, 25.8], [-14.825, 3.576, 19.048], [-14.821, 5.904, 20.295], [-14.812, 5.903, 22.805], [-12.795, 4.744, 24.484], [-14.809, 3.581, 25.801], [-6.772, -3.399, 19.048], [-6.767, -1.077, 20.304], [-6.755, -1.071, 22.814], [-4.741, -2.234, 24.492], [-6.756, -3.397, 25.803], [-8.784, 0.086, 19.056], [-8.787, 2.414, 20.3], [-8.771, 2.414, 22.81], [-6.753, 1.254, 24.495], [-8.77, 0.092, 25.804], [-10.798, 3.572, 19.036], [-10.8, 5.897, 20.288], [-10.785, 5.902, 22.798], [-8.768, 4.742, 24.484], [-10.782, 3.584, 25.801], [-4.754, 0.086, 19.044], [-4.756, 2.41, 20.298], [-4.745, 2.414, 22.808], [-2.726, 1.254, 24.484], [-4.737, 0.093, 25.804], [-6.77, 3.576, 19.048], [-6.765, 5.901, 20.298], [-6.756, 5.906, 22.807], [-4.741, 4.744, 24.488], [-6.755, 3.582, 25.802], [-0.726, 0.088, 19.033], [-0.716, 2.41, 20.292], [-0.715, 2.417, 22.801], [1.3, 1.257, 24.478], [-0.71, 0.094, 25.796], [0.645, -0.066, 15.549], [-2.602, 0.226, 15.551], [-5.805, 0.528, 15.564], [-6.459, -5.293, 15.574], [-8.96, 0.824, 15.566], [-9.636, -5.0, 15.566], [-12.134, 1.108, 15.559], [-12.829, -4.715, 15.557], [-15.343, 1.391, 15.562], [-16.028, -4.426, 15.564], [-19.187, -4.13, 15.574], [-22.336, -3.836, 15.568], [-12.852, -1.762, 15.574], [-16.042, -1.477, 15.568], [-19.229, -1.181, 15.561], [-19.9, -6.994, 15.568], [-22.445, -0.884, 15.556], [-8.997, 3.774, 15.559], [-13.58, -7.576, 15.561], [-12.235, 4.064, 15.557], [-16.751, -7.292, 15.57], [-15.434, 4.344, 15.571], [-6.502, -2.341, 15.58], [-9.661, -2.047, 15.581], [-15.355, -7.412, 12.847], [-18.543, -7.122, 12.847], [-7.635, 3.634, 12.847], [-8.306, -2.18, 12.847], [-10.823, 3.924, 12.847], [-11.495, -1.889, 12.847], [-14.012, 4.215, 12.847], [-14.683, -1.599, 12.847], [-5.117, -2.471, 12.847], [-17.872, -1.308, 12.847], [-21.061, -1.017, 12.847], [-12.166, -7.703, 12.847], [-13.551, 1.235, 12.847], [-16.739, 1.526, 12.847], [-7.844, -5.16, 12.847], [-20.599, -3.997, 12.847], [-11.033, -4.869, 12.847], [-23.788, -3.707, 12.847], [-14.222, -4.579, 12.847], [-0.796, 0.072, 12.847], [-17.411, -4.288, 12.847], [-3.984, 0.363, 12.847], [-7.173, 0.654, 12.847], [-10.362, 0.944, 12.847], [-16.612, -4.36, 9.878], [-19.8, -4.069, 9.878], [-22.989, -3.779, 9.878], [-9.563, 0.872, 9.878], [-26.178, -3.488, 9.878], [-12.752, 1.163, 9.878], [-3.186, 0.291, 9.878], [-15.94, 1.454, 9.878], [-6.374, 0.582, 9.878], [-19.129, 1.744, 9.878], [-10.234, -4.942, 9.878], [-13.423, -4.651, 9.878], [-14.808, 4.287, 9.877], [-5.913, -2.399, 9.877], [-9.102, -2.108, 9.877], [-21.856, -0.945, 9.877], [-12.29, -1.817, 9.877], [-12.962, -7.631, 9.877], [-15.479, -1.526, 9.877], [-16.15, -7.34, 9.877], [-18.668, -1.236, 9.877], [-19.339, -7.05, 9.877], [-8.43, 3.706, 9.877], [-11.619, 3.996, 9.877], [-17.869, -1.308, 6.995], [-21.058, -1.017, 6.995], [-12.163, -7.703, 6.995], [-10.82, 3.924, 6.995], [-15.352, -7.412, 6.995], [-14.009, 4.215, 6.995], [-18.54, -7.122, 6.995], [-5.114, -2.471, 6.995], [-7.632, 3.634, 6.995], [-8.303, -2.18, 6.995], [-11.492, -1.889, 6.995], [-14.68, -1.599, 6.995], [-3.982, 0.363, 6.995], [-7.17, 0.654, 6.995], [-10.359, 0.944, 6.995], [-11.03, -4.869, 6.995], [-13.548, 1.235, 6.995], [-14.219, -4.579, 6.995], [-16.736, 1.526, 6.995], [-17.408, -4.288, 6.995], [-7.842, -5.16, 6.995], [-20.596, -3.997, 6.995], [-23.785, -3.707, 6.995], [-0.793, 0.072, 6.995]]}}, {"contact_thickness": "5 planes", "contact_strains": [0.0187, -0.0076], "area_A2": 224.8, "weight": 0.5, "values": {"electron_barrier_eV": 0.34, "hole_barrier_eV": 1.198, "work_function_of_slab_underside_eV": 4.216, "vacuum_level_change_on_adding_sheet_eV": 1.456, "rigid_work_of_separation_J_per_m2": 0.32, "spacing_between_outer_planes_A": 3.384}, "largest_force_eV_per_A": 0.011, "structure_from_learned_potential": {"cell_A": [[-12.083, 6.976, 0.0], [-14.097, -10.465, 0.0], [0.0, 0.0, 35.716]], "symbols": ["Se", "In", "Se", "In", "Se", "Se", "In", "Se", "In", "Se", "Se", "In", "Se", "In", "Se", "Se", "In", "Se", "In", "Se", "Se", "In", "Se", "In", "Se", "Se", "In", "Se", "In", "Se", "Se", "In", "Se", "In", "Se", "Se", "In", "Se", "In", "Se", "Se", "In", "Se", "In", "Se", "Se", "In", "Se", "In", "Se", "Se", "In", "Se", "In", "Se", "Se", "In", "Se", "In", "Se", "Se", "In", "Se", "In", "Se", "Se", "In", "Se", "In", "Se", "Se", "In", "Se", "In", "Se", "Se", "In", "Se", "In", "Se", "Sn", "Sn", "Sn", "Sn", "Sn", "Sn", "Sn", "Sn", "Sn", "Sn", "Sn", "Sn", "Sn", "Sn", "Sn", "Sn", "Sn", "Sn", "Sn", "Sn", "Sn", "Sn", "Sn", "Sn", "Sn", "Sn", "Sn", "Sn", "Sn", "Sn", "Sn", "Sn", "Sn", "Sn", "Sn", "Sn", "Sn", "Sn", "Sn", "Sn", "Sn", "Sn", "Sn", "Sn", "Sn", "Sn", "Sn", "Sn", "Sn", "Sn", "Sn", "Sn", "Sn", "Sn", "Sn", "Sn", "Sn", "Sn", "Sn", "Sn", "Sn", "Sn", "Sn", "Sn", "Sn", "Sn", "Sn", "Sn", "Sn", "Sn", "Sn", "Sn", "Sn", "Sn", "Sn", "Sn", "Sn", "Sn", "Sn", "Sn", "Sn", "Sn", "Sn", "Sn", "Sn", "Sn", "Sn", "Sn", "Sn", "Sn", "Sn", "Sn", "Sn", "Sn", "Sn", "Sn", "Sn", "Sn", "Sn", "Sn", "Sn", "Sn", "Sn", "Sn", "Sn", "Sn", "Sn", "Sn", "Sn", "Sn", "Sn", "Sn", "Sn", "Sn", "Sn", "Sn", "Sn", "Sn", "Sn", "Sn"], "positions_A": [[-48.023, -6.778, 21.941], [-48.03, -4.444, 23.193], [-47.965, -4.445, 25.696], [-45.936, -5.61, 27.396], [-47.953, -6.774, 28.691], [-41.979, -10.266, 21.924], [-41.988, -7.936, 23.188], [-41.921, -7.932, 25.692], [-39.896, -9.099, 27.393], [-41.912, -10.265, 28.684], [-43.99, -6.773, 21.919], [-44.006, -4.454, 23.196], [-43.937, -4.441, 25.7], [-41.912, -5.608, 27.403], [-43.927, -6.776, 28.695], [-46.012, -3.282, 21.937], [-46.018, -0.965, 23.207], [-45.953, -0.953, 25.71], [-43.929, -2.12, 27.414], [-45.945, -3.288, 28.703], [-37.949, -10.261, 21.918], [-37.964, -7.943, 23.196], [-37.897, -7.931, 25.699], [-35.872, -9.098, 27.403], [-37.887, -10.264, 28.696], [-39.97, -6.774, 21.932], [-39.978, -4.458, 23.206], [-39.912, -4.438, 25.711], [-37.89, -5.609, 27.412], [-39.904, -6.778, 28.703], [-41.983, -3.282, 21.95], [-41.989, -0.964, 23.214], [-41.923, -0.954, 25.717], [-39.901, -2.12, 27.425], [-41.918, -3.287, 28.713], [-35.941, -6.769, 21.952], [-35.945, -4.446, 23.21], [-35.886, -4.439, 25.714], [-33.862, -5.609, 27.412], [-35.876, -6.774, 28.708], [-37.958, -3.287, 21.953], [-37.97, -0.964, 23.211], [-37.899, -0.957, 25.714], [-35.872, -2.124, 27.415], [-37.886, -3.285, 28.716], [-39.976, 0.189, 21.932], [-39.981, 2.511, 23.19], [-39.911, 2.525, 25.692], [-37.883, 1.362, 27.406], [-39.899, 0.21, 28.713], [-31.914, -6.775, 21.95], [-31.923, -4.447, 23.197], [-31.857, -4.444, 25.7], [-29.829, -5.611, 27.407], [-31.846, -6.769, 28.709], [-33.931, -3.292, 21.928], [-33.937, -0.974, 23.194], [-33.872, -0.96, 25.696], [-31.844, -2.126, 27.392], [-33.853, -3.282, 28.706], [-35.947, 0.191, 21.944], [-35.936, 2.516, 23.194], [-35.884, 2.528, 25.696], [-33.855, 1.365, 27.392], [-35.866, 0.206, 28.703], [-29.899, -3.297, 21.924], [-29.888, -0.974, 23.183], [-29.84, -0.959, 25.684], [-27.815, -2.123, 27.381], [-29.826, -3.28, 28.691], [-31.911, 0.193, 21.95], [-31.904, 2.533, 23.186], [-31.851, 2.532, 25.689], [-29.824, 1.368, 27.387], [-31.839, 0.202, 28.684], [-25.872, -3.3, 21.946], [-25.865, -0.958, 23.18], [-25.81, -0.958, 25.683], [-23.784, -2.122, 27.392], [-25.803, -3.282, 28.687], [0.484, -0.04, 18.57], [-2.68, 0.246, 18.525], [-5.898, 0.538, 18.5], [-6.577, -5.279, 18.509], [-9.13, 0.835, 18.523], [-9.78, -4.985, 18.519], [-12.303, 1.122, 18.544], [-12.968, -4.691, 18.53], [-15.466, 1.408, 18.528], [-16.142, -4.397, 18.505], [-19.364, -4.104, 18.504], [-22.554, -3.812, 18.536], [-12.692, -1.778, 18.526], [-15.892, -1.488, 18.54], [-19.07, -1.196, 18.544], [-19.776, -7.004, 18.576], [-22.258, -0.901, 18.524], [-8.828, 3.747, 18.541], [-13.398, -7.582, 18.511], [-12.036, 4.038, 18.518], [-16.612, -7.287, 18.543], [-15.25, 4.329, 18.534], [-6.342, -2.358, 18.555], [-9.51, -2.068, 18.541], [-15.355, -7.412, 15.772], [-18.543, -7.122, 15.772], [-7.635, 3.634, 15.772], [-8.306, -2.18, 15.772], [-10.823, 3.924, 15.772], [-11.495, -1.889, 15.772], [-14.012, 4.215, 15.772], [-14.683, -1.599, 15.772], [-5.117, -2.471, 15.772], [-17.872, -1.308, 15.772], [-21.061, -1.017, 15.772], [-12.166, -7.703, 15.772], [-13.551, 1.235, 15.771], [-16.739, 1.526, 15.771], [-7.844, -5.16, 15.771], [-20.599, -3.997, 15.771], [-11.033, -4.869, 15.771], [-23.788, -3.707, 15.771], [-14.222, -4.579, 15.771], [-0.796, 0.072, 15.771], [-17.411, -4.288, 15.771], [-3.984, 0.363, 15.771], [-7.173, 0.654, 15.771], [-10.362, 0.944, 15.771], [-16.612, -4.36, 12.814], [-19.8, -4.069, 12.814], [-22.989, -3.779, 12.814], [-9.563, 0.872, 12.814], [-26.178, -3.488, 12.814], [-12.752, 1.163, 12.814], [-3.186, 0.291, 12.814], [-15.94, 1.454, 12.814], [-6.374, 0.582, 12.814], [-19.129, 1.744, 12.814], [-10.234, -4.942, 12.814], [-13.423, -4.651, 12.814], [-14.808, 4.287, 12.814], [-5.913, -2.399, 12.814], [-9.102, -2.108, 12.814], [-21.856, -0.945, 12.814], [-12.29, -1.817, 12.814], [-12.962, -7.631, 12.814], [-15.479, -1.526, 12.814], [-16.15, -7.34, 12.814], [-18.668, -1.236, 12.814], [-19.339, -7.05, 12.814], [-8.43, 3.706, 12.814], [-11.619, 3.996, 12.814], [-17.869, -1.308, 9.888], [-21.058, -1.017, 9.888], [-12.163, -7.703, 9.888], [-10.82, 3.924, 9.888], [-15.352, -7.412, 9.888], [-14.009, 4.215, 9.888], [-18.54, -7.122, 9.888], [-5.114, -2.471, 9.888], [-7.632, 3.634, 9.888], [-8.303, -2.18, 9.888], [-11.492, -1.889, 9.888], [-14.68, -1.599, 9.888], [-3.982, 0.363, 9.888], [-7.17, 0.654, 9.888], [-10.359, 0.944, 9.888], [-11.03, -4.869, 9.888], [-13.548, 1.235, 9.888], [-14.219, -4.579, 9.888], [-16.736, 1.526, 9.888], [-17.408, -4.288, 9.888], [-7.842, -5.16, 9.888], [-20.596, -3.997, 9.888], [-23.785, -3.707, 9.888], [-0.793, 0.072, 9.888], [-19.126, 1.744, 7.001], [-10.232, -4.941, 7.001], [-13.42, -4.651, 7.001], [-26.175, -3.488, 7.001], [-16.609, -4.36, 7.001], [-3.183, 0.291, 7.001], [-19.798, -4.069, 7.001], [-6.372, 0.582, 7.001], [-22.986, -3.779, 7.001], [-9.56, 0.872, 7.001], [-12.749, 1.163, 7.001], [-15.938, 1.454, 7.001], [-19.336, -7.049, 7.0], [-8.427, 3.706, 7.0], [-11.616, 3.997, 7.0], [-12.287, -1.817, 7.0], [-14.805, 4.287, 7.0], [-15.476, -1.526, 7.0], [-5.91, -2.398, 7.0], [-18.665, -1.236, 7.0], [-9.099, -2.108, 7.0], [-21.854, -0.945, 7.0], [-12.959, -7.631, 7.0], [-16.147, -7.34, 7.0]]}, "structure_after_dft": {"cell_A": [[-12.083, 6.976, 0.0], [-14.097, -10.465, 0.0], [0.0, 0.0, 35.716]], "symbols": ["Se", "In", "Se", "In", "Se", "Se", "In", "Se", "In", "Se", "Se", "In", "Se", "In", "Se", "Se", "In", "Se", "In", "Se", "Se", "In", "Se", "In", "Se", "Se", "In", "Se", "In", "Se", "Se", "In", "Se", "In", "Se", "Se", "In", "Se", "In", "Se", "Se", "In", "Se", "In", "Se", "Se", "In", "Se", "In", "Se", "Se", "In", "Se", "In", "Se", "Se", "In", "Se", "In", "Se", "Se", "In", "Se", "In", "Se", "Se", "In", "Se", "In", "Se", "Se", "In", "Se", "In", "Se", "Se", "In", "Se", "In", "Se", "Sn", "Sn", "Sn", "Sn", "Sn", "Sn", "Sn", "Sn", "Sn", "Sn", "Sn", "Sn", "Sn", "Sn", "Sn", "Sn", "Sn", "Sn", "Sn", "Sn", "Sn", "Sn", "Sn", "Sn", "Sn", "Sn", "Sn", "Sn", "Sn", "Sn", "Sn", "Sn", "Sn", "Sn", "Sn", "Sn", "Sn", "Sn", "Sn", "Sn", "Sn", "Sn", "Sn", "Sn", "Sn", "Sn", "Sn", "Sn", "Sn", "Sn", "Sn", "Sn", "Sn", "Sn", "Sn", "Sn", "Sn", "Sn", "Sn", "Sn", "Sn", "Sn", "Sn", "Sn", "Sn", "Sn", "Sn", "Sn", "Sn", "Sn", "Sn", "Sn", "Sn", "Sn", "Sn", "Sn", "Sn", "Sn", "Sn", "Sn", "Sn", "Sn", "Sn", "Sn", "Sn", "Sn", "Sn", "Sn", "Sn", "Sn", "Sn", "Sn", "Sn", "Sn", "Sn", "Sn", "Sn", "Sn", "Sn", "Sn", "Sn", "Sn", "Sn", "Sn", "Sn", "Sn", "Sn", "Sn", "Sn", "Sn", "Sn", "Sn", "Sn", "Sn", "Sn", "Sn", "Sn", "Sn", "Sn", "Sn"], "positions_A": [[-47.984, -6.78, 21.944], [-47.99, -4.45, 23.198], [-47.988, -4.446, 25.709], [-45.97, -5.606, 27.393], [-47.984, -6.769, 28.705], [-41.94, -10.266, 21.943], [-41.944, -7.931, 23.196], [-41.944, -7.93, 25.708], [-39.928, -9.093, 27.391], [-41.942, -10.259, 28.7], [-43.955, -6.774, 21.93], [-43.965, -4.453, 23.196], [-43.959, -4.443, 25.708], [-41.942, -5.605, 27.393], [-43.956, -6.768, 28.706], [-45.978, -3.291, 21.936], [-45.979, -0.971, 23.198], [-45.974, -0.956, 25.709], [-43.959, -2.118, 27.392], [-45.973, -3.281, 28.704], [-37.916, -10.267, 21.928], [-37.923, -7.946, 23.196], [-37.919, -7.931, 25.709], [-35.904, -9.095, 27.39], [-37.916, -10.258, 28.705], [-39.931, -6.778, 21.933], [-39.928, -4.458, 23.203], [-39.928, -4.442, 25.716], [-37.917, -5.606, 27.4], [-39.931, -6.771, 28.708], [-41.945, -3.291, 21.948], [-41.945, -0.967, 23.201], [-41.942, -0.956, 25.712], [-39.928, -2.118, 27.401], [-41.946, -3.281, 28.707], [-35.907, -6.778, 21.944], [-35.904, -4.455, 23.206], [-35.903, -4.445, 25.718], [-33.89, -5.607, 27.395], [-35.903, -6.773, 28.708], [-37.916, -3.295, 21.941], [-37.918, -0.973, 23.202], [-37.915, -0.961, 25.714], [-35.901, -2.121, 27.401], [-37.916, -3.282, 28.714], [-39.932, 0.188, 21.931], [-39.933, 2.507, 23.192], [-39.929, 2.528, 25.701], [-37.915, 1.366, 27.391], [-39.93, 0.21, 28.706], [-31.878, -6.782, 21.942], [-31.886, -4.456, 23.194], [-31.876, -4.447, 25.704], [-29.86, -5.608, 27.388], [-31.874, -6.769, 28.703], [-33.893, -3.294, 21.93], [-33.892, -0.976, 23.199], [-33.89, -0.961, 25.71], [-31.876, -2.12, 27.388], [-33.884, -3.282, 28.709], [-35.902, 0.19, 21.94], [-35.891, 2.511, 23.201], [-35.9, 2.529, 25.711], [-33.888, 1.369, 27.394], [-35.901, 0.207, 28.708], [-29.861, -3.294, 21.939], [-29.853, -0.968, 23.196], [-29.859, -0.956, 25.705], [-27.847, -2.118, 27.384], [-29.859, -3.282, 28.697], [-31.872, 0.198, 21.954], [-31.866, 2.534, 23.201], [-31.872, 2.532, 25.712], [-29.859, 1.374, 27.393], [-31.872, 0.205, 28.701], [-25.83, -3.297, 21.952], [-25.823, -0.962, 23.196], [-25.831, -0.956, 25.706], [-23.817, -2.117, 27.393], [-25.834, -3.282, 28.698], [0.128, -0.02, 18.554], [-3.046, 0.275, 18.542], [-6.269, 0.584, 18.544], [-6.97, -5.238, 18.556], [-9.495, 0.876, 18.559], [-10.152, -4.946, 18.56], [-12.695, 1.153, 18.568], [-13.33, -4.657, 18.555], [-15.874, 1.437, 18.56], [-16.518, -4.353, 18.547], [-19.714, -4.057, 18.548], [-22.893, -3.78, 18.554], [-12.354, -1.822, 18.567], [-15.539, -1.529, 18.567], [-18.727, -1.234, 18.564], [-19.442, -7.033, 18.561], [-21.924, -0.946, 18.555], [-8.51, 3.705, 18.561], [-13.054, -7.632, 18.547], [-11.703, 3.977, 18.553], [-16.267, -7.327, 18.55], [-14.919, 4.273, 18.546], [-6.023, -2.396, 18.551], [-9.186, -2.104, 18.56], [-15.355, -7.412, 15.704], [-18.543, -7.122, 15.704], [-7.635, 3.634, 15.704], [-8.306, -2.18, 15.704], [-10.823, 3.924, 15.704], [-11.495, -1.889, 15.704], [-14.012, 4.215, 15.704], [-14.683, -1.599, 15.704], [-5.117, -2.471, 15.704], [-17.872, -1.308, 15.704], [-21.061, -1.017, 15.704], [-12.166, -7.703, 15.704], [-13.551, 1.235, 15.703], [-16.739, 1.526, 15.703], [-7.844, -5.16, 15.703], [-20.599, -3.997, 15.703], [-11.033, -4.869, 15.703], [-23.788, -3.707, 15.703], [-14.222, -4.579, 15.703], [-0.796, 0.072, 15.703], [-17.411, -4.288, 15.703], [-3.984, 0.363, 15.703], [-7.173, 0.654, 15.703], [-10.362, 0.944, 15.703], [-16.612, -4.36, 12.807], [-19.8, -4.069, 12.807], [-22.989, -3.779, 12.807], [-9.563, 0.872, 12.807], [-26.178, -3.488, 12.807], [-12.752, 1.163, 12.807], [-3.186, 0.291, 12.807], [-15.94, 1.454, 12.807], [-6.374, 0.582, 12.807], [-19.129, 1.744, 12.807], [-10.234, -4.942, 12.807], [-13.423, -4.651, 12.807], [-14.808, 4.287, 12.806], [-5.913, -2.399, 12.806], [-9.102, -2.108, 12.806], [-21.856, -0.945, 12.806], [-12.29, -1.817, 12.806], [-12.962, -7.631, 12.806], [-15.479, -1.526, 12.806], [-16.15, -7.34, 12.806], [-18.668, -1.236, 12.806], [-19.339, -7.05, 12.806], [-8.43, 3.706, 12.806], [-11.619, 3.996, 12.806], [-17.869, -1.308, 9.9], [-21.058, -1.017, 9.9], [-12.163, -7.703, 9.9], [-10.82, 3.924, 9.9], [-15.352, -7.412, 9.9], [-14.009, 4.215, 9.9], [-18.54, -7.122, 9.9], [-5.114, -2.471, 9.9], [-7.632, 3.634, 9.9], [-8.303, -2.18, 9.9], [-11.492, -1.889, 9.9], [-14.68, -1.599, 9.9], [-3.982, 0.363, 9.9], [-7.17, 0.654, 9.9], [-10.359, 0.944, 9.9], [-11.03, -4.869, 9.9], [-13.548, 1.235, 9.9], [-14.219, -4.579, 9.9], [-16.736, 1.526, 9.9], [-17.408, -4.288, 9.9], [-7.842, -5.16, 9.9], [-20.596, -3.997, 9.9], [-23.785, -3.707, 9.9], [-0.793, 0.072, 9.9], [-19.126, 1.744, 7.031], [-10.232, -4.941, 7.031], [-13.42, -4.651, 7.031], [-26.175, -3.488, 7.031], [-16.609, -4.36, 7.031], [-3.183, 0.291, 7.031], [-19.798, -4.069, 7.031], [-6.372, 0.582, 7.031], [-22.986, -3.779, 7.031], [-9.56, 0.872, 7.031], [-12.749, 1.163, 7.031], [-15.938, 1.454, 7.031], [-19.336, -7.049, 7.03], [-8.427, 3.706, 7.03], [-11.616, 3.997, 7.03], [-12.287, -1.817, 7.03], [-14.805, 4.287, 7.03], [-15.476, -1.526, 7.03], [-5.91, -2.398, 7.03], [-18.665, -1.236, 7.03], [-9.099, -2.108, 7.03], [-21.854, -0.945, 7.03], [-12.959, -7.631, 7.03], [-16.147, -7.34, 7.03]]}}], "notes_on_the_results": {"notes": ["the sheet is polar, so its ionisation energy and affinity are those of the side that faces the contact; on the free sheet's far side the vacuum level differs from that side's by +1.36 eV, in r²SCAN"]}, "run_times": ["starting structure from the learned potential PET-MAD, 2 runs (176 to 200 atoms): 76 to 80 s each on 16 vCPUs (AMD EPYC).", "r²SCAN+rVV10 relaxation in our DFT code, 4 runs (176 to 200 atoms): 2,837 to 6,351 s each on 60 vCPUs (AMD EPYC, Intel Xeon).", "r²SCAN+rVV10 single point in our DFT code, 2 runs (176 to 200 atoms): 328 to 485 s each on 60 vCPUs (AMD EPYC).", "r²SCAN+rVV10 single points on the whole and its two parts in our DFT code, 2 runs (176 to 200 atoms): 822 to 1,311 s each on 60 vCPUs (AMD EPYC, Intel Xeon)."]}